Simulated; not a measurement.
{"formula": "ThRu4P12", "space_group": "Im-3", "property": "electronic permittivity and Born charges", "method": {"name": "HSE06 perturbation theory, with the ions held, on the structure from r²SCAN", "program": "dft", "known_error": "In our tests of HSE06 on 19 crystals without moments, the electronic permittivity was typically 2% from the measured one, and at worst 35% too low."}, "notes": ["The indices and the reflectance, at normal incidence, hold well below the gap and above the vibrations, and the polarisability is by Clausius and Mossotti's relation.", "Tensors have x along a and y in the plane of a and b, and a Born tensor is that of the atom at its site's listed position, with a row for each direction of the field.", "The structure's stability wasn't tested in HSE06.", "The values leave out spin–orbit coupling."], "caution": "Some of these results are doubtful; see the notes after them.", "structure": {"cell": {"a": 8.074}, "sites": [["Th", "2a", 0, 0, 0], ["Ru", "8c", 0.25, 0.25, 0.25], ["P", "24g", 0, 0.144, 0.3557]], "relaxed_in": "r²SCAN", "starting_structure": "a calculated one from the Materials Project"}, "values": {"electronic_permittivity": 16.0, "refractive_index": 4.0, "principal_refractive_indices": [3.997, 3.997, 3.997], "birefringence": 0.0, "reflectance_below_the_gap": 0.36, "electronic_polarisability_Å3_per_formula_unit": 52.3, "electronic_permittivity_tensor": [[16.0, 0, 0], [0, 16.0, 0], [0, 0, 16.0]], "born_charges_e": [{"site": "Th", "mean": 6.71}, {"site": "Ru", "mean": -7.01, "tensor": [[-7.01, -0.34, -0.26], [-0.26, -7.01, -0.34], [-0.34, -0.26, -7.01]]}, {"site": "P", "mean": 1.78, "tensor": [[1.86, 0, 0], [0, 1.99, -0.68], [0, -0.16, 1.48]]}]}, "ground_state": {"method": "r²SCAN", "program": "dft", "energy_above_hull_meV_per_atom": 0, "magnetic_order": "none"}, "notes_on_the_results": {"notes": ["The DFT code puts the error of ε∞ from its k-points at 0.27, or 1.7% of its mean, which is within the 5% that we allow.", "Where the gap without exact exchange is narrow or closed, as it is here, HSE06's electronic permittivity can be far off.", "The remaining notes are on the crystal's structure and ground state.", "In r²SCAN, a gap as narrow as this crystal's is often half the real one, or less."]}, "run_times": {"this_property": ["HSE06 single point (17 atoms, 32 k-points): 18 s on 16 vCPUs (AMD EPYC).", "HSE06 DFPT permittivity and Born charges with their ground state (17 atoms, 32 k-points, 432-point k-mesh for the field's response in a reduced basis, 2×2×2 k-mesh for the exact exchange in that response): 30 min on 32 vCPUs (AMD EPYC).", "Together these used 16 vCPU-hours."]}}